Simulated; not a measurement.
{"formula": "Sc6Ge2AsSe3", "space_group": "C2/m", "property": "plasma frequency and Fermi velocity", "method": {"name": "r²SCAN", "program": "The DFT code and BoltzTraP2 26.3.1", "known_error": "In our tests on 28 metals, its plasma frequencies missed the measured ones by 13% in the median and were mostly too high, most of all in the magnets Fe and FeSn, at 1.7 and 2.6 times the measured."}, "notes": ["BoltzTraP2 interpolated the bands from 262 irreducible k-points. The sums over the Fermi surface are at 300 K, without spin–orbit coupling. The plasma frequency is Drude's, unscreened. All electrons are taken to have one mean free path λ, which isn't calculated. Correlations that make electrons heavier are left out."], "values": {"plasma_frequency_eV": 3.18, "rms_fermi_velocity_1e5_m_per_s": 6.34, "resistivity_times_mean_free_path_1e-16_ohm_m2": 31.8, "lowest_plasma_frequency_eV": 2.79, "highest_plasma_frequency_eV": 3.45, "resistivity_times_mean_free_path_along_best_axis_1e-16_ohm_m2": 27.8, "resistivity_times_mean_free_path_along_worst_axis_1e-16_ohm_m2": 39.8}, "structure": {"cell": {"a": 16.975, "b": 3.874, "c": 7.8, "beta": 103.76}, "sites": [["Sc", "4i", 0.1645, 0, 0.0936], ["Sc", "4i", 0.1695, 0, 0.5757], ["Sc", "4i", 0.4952, 0, 0.7558], ["Ge", "4i", 0.3333, 0, 0.6667], ["As", "2a", 0, 0, 0], ["Se", "2c", 0, 0, 0.5], ["Se", "4i", 0.3345, 0, 0.1658]], "relaxed_in": "r²SCAN", "starting_structure": "a calculated one from the Alexandria database"}, "ground_state": {"method": "r²SCAN", "program": "dft", "energy_above_hull_meV_per_atom": 0, "magnetic_order": "none"}, "notes_on_the_results": {"notes": ["The plasma frequency is 3.45 eV along b, 3.26 at 5° from the normal to the ab plane and 2.79 at 5° from a, with a root mean square of 3.18. On their own k-mesh, these sums have 0.20 states per eV and atom at the Fermi level.", "The resistivity times λ is 27.8 × 10⁻¹⁶ Ω m² along b, 30.2 at 7° from the normal to the ab plane and 39.8 at 7° from a, with a harmonic mean of 31.8."]}, "run_times": {"this_property": ["r²SCAN single point with band energies, 3 runs (12 atoms, 200 k-points): from 13 s (bands at 86 k-points) to 35 s (bands at 320 k-points) on 16 vCPUs (AMD EPYC), summing to 61 s.", "BoltzTraP2, band interpolation and Boltzmann transport, 2 runs (12 atoms): 3 s (5 bands, 262 irreducible k-points) and 4 s (4 bands, 86 irreducible k-points) on 4 vCPUs (AMD EPYC).", "Together these used 17 vCPU-minutes."]}}